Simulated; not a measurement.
{"material": "amorphous SiO₂/largely crystalline HfO₂ with an oxide layer of Li, at 10.9×10¹⁴ cations/cm²", "family": "thinner and thicker dipole layers between amorphous silica and largely crystalline hafnia", "design": {"dopant": "Li", "codopant": null, "share": 50, "cations": 12}, "added_cations_1e14_per_cm2": {"Li": 10.88}, "method": "Learned potentials made this structure. NEP89 quenched the two films, and PET-MAD relaxed them, and then, with every mass set to 25 u, melted the middle of the stack at 5000 K, held it at 3200 K for 4.5 ps, cooled it to 1400 K in 9 ps and then to 100 K, and relaxed it. r²SCAN at 500 eV (PAW, Γ point, dipole correction) then relaxed it for up to 12 steps, towards 0.12 eV/Å. Atoms tagged 0 stayed where the potentials put them, and those tagged 2 moved as one body. The undoped stacks' and crystalline oxides' values were calculated beforehand in the DFT code, with the same PAW files. A threshold shift is the vacuum step of a blank, which is the same stack with a layer of HfO₂, less this stack's. The blank's layer has as many cations as this one. What HSE06 adds to the blank is taken from a blank with eight. No cell was tested for whether bonds still join the silica to the hafnia.", "check_against_measurements": "At this dose the method failed its check. With La, Al and Y, mean shifts from the blank were 0.37 V off, where predicting no shift gives 0.29, though the three came out in the measured order. From the stack with no layer, which wasn't the check's zero, they were 0.20 V off. The measured values were interpolated or scaled from other doses, and the other elements and quantities are unchecked at this one. No measured shift was compared for Li.", "limits": "There is no silicon channel, gate metal or fixed charge, and the layer was put at the interface by hand. The potentials have no explicit long-range electrostatics. PET-MAD's energies favour large dipoles more than r²SCAN's do, so it probably exaggerates differences between layers. The slab's free faces can set its gap. The melt's height is fixed by an assumed volume for each oxide, which the added thickness mostly repeats.", "note": "This is one small glass. Its step scatters from glass to glass by 0.6 to 1.2 V, depending on the layer, so only the mean of many is a prediction. A state's shares are as the DFT code divides it among the atoms, and another division would give other shares.", "zero_of_the_shifts": "The blank only adds HfO₂ to HfO₂, which should shift nothing, yet its vacuum step lies 0.41 ± 0.05 V from that of the stack with no layer, for an unknown cause. So the zero of these shifts is unsure by about that much, and those from the blank were mostly more negative than the measured ones.", "threshold_shift_of_all_cells_V": {"mean": -1.073, "standard_error": 0.085, "cells": 125, "mean_from_the_stack_with_no_layer": -0.671}, "r2SCAN": {"vacuum_step_hafnia_less_silica_eV": -1.756, "slab_gap_eV": 3.571, "highest_filled_state_shares": {"Si": 0.05, "O": 0.93, "Hf": 0.0, "Li": 0.02}, "lowest_empty_state_shares": {"Si": 0.0, "O": 0.39, "Hf": 0.6, "Li": 0.01}, "threshold_shift_V": -0.237, "largest_force_left_eV_per_angstrom": 0.1, "dopants": {"Li": {"effective_coordination_number": 3.23, "oxygen_bond_angstrom": 1.974, "share_of_its_oxygens_on_Si": 0.68, "share_of_its_oxygens_on_Hf": 0.53}}, "Si_O_Si_bridges": 37, "oxygens_on_one_Si": 22, "O_O_bonds": 0}, "structure_from_the_learned_potentials": {"cell_angstrom": [10.5, 10.5, 28.0], "elements": "Si Si Si O O Si O Si O O O O O Si O Si O Si O O O Si O O Si O O O O O Si Si Si O Si Si O Si O O O O Si O Si O O O O O Si Si O O O Si Si O O O Si O O Si O O O O O O O O O O Hf O Hf Hf Hf O O Hf O O O O O O Hf Hf O Hf Hf O O Hf Hf O O Hf Hf Hf O O O Hf O Hf O Hf Hf O O O O O Hf O O Hf O O O O O O O O O O Hf O O O O O Hf O O Hf O O O Hf Li O O Li Li Li Li O O Li O Li Li Li Li Li Li O", "tags": "011111111000010101011101111100100011001111100111110000000001000010010111211122221121122112212122121221212111221211121122111121211211222121222221111111111111111111", "positions_angstrom": [[6.223, 4.49, 6.596], [6.254, 4.513, 9.623], [8.915, 2.265, 10.771], [9.936, 6.569, 17.03], [10.207, 9.013, 15.447], [6.377, 6.563, 15.016], [9.171, 3.554, 9.857], [0.728, 0.772, 11.911], [10.367, 7.298, 10.401], [4.187, 0.811, 5.945], [7.568, 8.087, 6.047], [6.368, 3.982, 8.124], [7.666, 4.291, 5.848], [4.761, 6.112, 12.454], [9.73, 7.758, 7.528], [5.434, 10.376, 11.561], [4.166, 2.169, 8.139], [5.063, 8.465, 16.758], [9.373, 4.705, 7.782], [6.188, 0.65, 12.765], [4.292, 9.499, 12.275], [3.051, 8.455, 12.578], [4.89, 8.663, 6.4], [2.093, 1.549, 12.117], [9.19, 9.969, 16.306], [7.316, 5.849, 9.825], [10.344, 0.593, 13.296], [5.52, 7.118, 11.321], [3.679, 10.112, 8.239], [10.27, 10.38, 7.256], [7.318, 10.401, 9.441], [9.988, 9.17, 8.269], [6.169, 7.696, 6.856], [6.127, 0.39, 8.421], [6.013, 6.861, 9.771], [0.651, 4.038, 14.134], [9.416, 6.224, 5.498], [9.2, 7.764, 5.993], [7.933, 1.241, 10.045], [0.558, 4.333, 12.596], [2.162, 9.279, 13.617], [10.429, 1.672, 10.82], [0.956, 8.438, 10.433], [8.571, 9.499, 8.947], [10.389, 3.931, 8.795], [4.958, 5.64, 9.383], [6.546, 9.598, 10.655], [6.241, 3.492, 10.777], [2.395, 8.001, 11.126], [3.713, 7.126, 13.227], [9.216, 4.729, 6.152], [3.746, 9.859, 6.619], [6.428, 7.874, 8.479], [5.076, 3.48, 5.99], [2.205, 9.547, 6.078], [0.645, 10.102, 5.922], [0.906, 2.618, 6.253], [0.977, 9.071, 8.89], [0.717, 1.18, 5.45], [1.071, 4.583, 9.638], [3.995, 2.358, 6.519], [5.842, 6.102, 6.558], [2.51, 2.918, 6.127], [4.596, 0.791, 8.902], [4.601, 0.84, 10.513], [0.59, 2.769, 7.873], [10.373, 3.712, 5.576], [0.597, 9.741, 11.367], [10.183, 8.895, 5.227], [3.943, 4.852, 11.963], [5.929, 3.972, 18.292], [2.274, 3.502, 17.415], [9.682, 4.858, 20.951], [5.329, 1.844, 16.686], [5.836, 0.78, 14.795], [2.435, 6.22, 16.9], [0.932, 0.724, 21.244], [6.181, 8.632, 22.34], [2.677, 3.385, 22.343], [6.181, 10.106, 20.951], [10.236, 3.638, 18.216], [9.531, 1.87, 18.41], [6.181, 2.133, 20.758], [9.983, 0.788, 16.792], [6.176, 7.994, 17.824], [4.429, 2.089, 22.716], [0.931, 2.094, 22.716], [2.499, 0.696, 16.592], [6.142, 1.962, 18.621], [9.681, 3.387, 22.343], [2.682, 10.108, 20.957], [6.407, 3.602, 16.188], [6.178, 3.384, 22.342], [6.979, 2.526, 14.576], [0.931, 7.342, 22.716], [9.684, 8.636, 22.345], [2.542, 10.462, 18.344], [2.682, 2.136, 20.757], [10.361, 7.269, 13.251], [4.431, 0.722, 21.242], [4.429, 5.97, 21.236], [9.682, 7.097, 14.96], [6.184, 7.382, 20.754], [4.402, 6.2, 19.114], [7.927, 2.089, 22.714], [9.872, 7.643, 18.634], [4.572, 4.131, 15.682], [3.276, 2.583, 15.935], [7.932, 7.339, 22.709], [0.93, 5.975, 21.24], [6.299, 6.019, 18.41], [0.927, 4.536, 22.769], [7.784, 2.532, 17.405], [4.386, 0.786, 19.059], [8.436, 2.459, 12.302], [4.43, 4.53, 22.764], [0.845, 4.946, 17.196], [0.93, 6.11, 19.076], [9.687, 2.138, 20.759], [2.682, 8.634, 22.343], [0.975, 1.011, 19.108], [8.053, 0.105, 15.271], [8.789, 9.092, 17.656], [7.77, 0.78, 19.15], [7.929, 4.531, 22.765], [8.097, 6.328, 19.124], [9.684, 10.108, 20.956], [0.407, 5.319, 15.16], [4.085, 1.482, 14.35], [6.18, 4.856, 20.951], [2.678, 7.158, 18.568], [7.7, 7.406, 14.748], [4.432, 7.337, 22.709], [2.68, 7.385, 20.756], [9.692, 7.388, 20.757], [5.433, 9.724, 15.895], [7.93, 5.97, 21.238], [1.234, 8.722, 18.539], [2.678, 4.858, 20.954], [7.931, 0.72, 21.243], [4.433, 9.779, 22.768], [7.93, 9.78, 22.768], [0.933, 9.784, 22.773], [8.895, 1.695, 14.09], [3.097, 0.456, 13.183], [5.007, 7.219, 15.677], [10.005, 3.066, 14.806], [3.573, 5.812, 15.423], [3.026, 5.138, 10.171], [7.171, 9.344, 18.72], [0.276, 9.073, 13.217], [3.686, 8.723, 17.619], [2.106, 3.421, 14.54], [1.073, 3.342, 11.129], [6.846, 5.602, 16.322], [0.128, 6.049, 11.83], [3.111, 3.216, 12.788], [1.537, 9.967, 15.256], [1.958, 2.894, 19.153], [9.141, 6.446, 9.293], [6.52, 2.69, 12.329], [5.884, 5.801, 13.669]]}, "structure_after_r2SCAN": {"cell_angstrom": [10.5, 10.5, 28.0], "elements": "Si Si Si O O Si O Si O O O O O Si O Si O Si O O O Si O O Si O O O O O Si Si Si O Si Si O Si O O O O Si O Si O O O O O Si Si O O O Si Si O O O Si O O Si O O O O O O O O O O Hf O Hf Hf Hf O O Hf O O O O O O Hf Hf O Hf Hf O O Hf Hf O O Hf Hf Hf O O O Hf O Hf O Hf Hf O O O O O Hf O O Hf O O O O O O O O O O Hf O O O O O Hf O O Hf O O O Hf Li O O Li Li Li Li O O Li O Li Li Li Li Li Li O", "tags": "011111111000010101011101111100100011001111100111110000000001000010010111211122221121122112212122121221212111221211121122111121211211222121222221111111111111111111", "positions_angstrom": [[6.223, 4.49, 6.596], [6.216, 4.528, 9.611], [8.869, 2.362, 10.742], [9.781, 6.901, 16.985], [10.084, 9.323, 15.437], [6.255, 6.925, 14.958], [9.131, 3.655, 9.847], [0.706, 0.942, 11.91], [10.322, 7.434, 10.452], [4.187, 0.811, 5.945], [7.568, 8.087, 6.047], [6.368, 3.982, 8.124], [7.666, 4.291, 5.848], [4.675, 6.264, 12.43], [9.73, 7.758, 7.528], [5.439, 10.476, 11.583], [4.166, 2.169, 8.139], [4.915, 8.836, 16.688], [9.373, 4.705, 7.782], [6.134, 0.851, 12.756], [4.333, 9.599, 12.368], [3.015, 8.631, 12.608], [4.89, 8.663, 6.4], [2.07, 1.722, 12.11], [9.056, 10.287, 16.27], [7.26, 5.863, 9.877], [10.326, 0.814, 13.313], [5.412, 7.233, 11.26], [3.679, 10.112, 8.239], [10.27, 10.38, 7.256], [7.336, 10.434, 9.44], [9.988, 9.17, 8.269], [6.169, 7.696, 6.856], [6.127, 0.39, 8.421], [5.965, 6.878, 9.755], [0.514, 4.314, 14.11], [9.416, 6.224, 5.498], [9.2, 7.764, 5.993], [7.979, 1.29, 9.981], [0.351, 4.59, 12.578], [2.132, 9.494, 13.624], [10.405, 1.841, 10.834], [0.917, 8.575, 10.466], [8.571, 9.499, 8.947], [10.389, 3.931, 8.795], [4.925, 5.651, 9.359], [6.583, 9.705, 10.715], [6.17, 3.474, 10.731], [2.367, 8.21, 11.155], [3.592, 7.239, 13.221], [9.216, 4.729, 6.152], [3.746, 9.859, 6.619], [6.428, 7.874, 8.479], [5.076, 3.48, 5.99], [2.205, 9.547, 6.078], [0.645, 10.102, 5.922], [0.906, 2.618, 6.253], [0.977, 9.071, 8.89], [0.717, 1.18, 5.45], [1.064, 4.618, 9.618], [3.995, 2.358, 6.519], [5.842, 6.102, 6.558], [2.51, 2.918, 6.127], [4.596, 0.791, 8.902], [4.561, 0.85, 10.508], [0.59, 2.769, 7.873], [10.373, 3.712, 5.576], [0.538, 9.915, 11.354], [10.183, 8.895, 5.227], [3.921, 4.958, 11.968], [5.771, 4.364, 18.202], [2.178, 3.885, 17.346], [9.514, 5.3, 20.885], [5.222, 2.23, 16.615], [5.736, 1.129, 14.736], [2.292, 6.605, 16.821], [0.765, 1.166, 21.178], [6.014, 9.074, 22.275], [2.51, 3.827, 22.278], [6.014, 10.548, 20.886], [10.174, 3.982, 18.196], [9.369, 2.251, 18.33], [6.013, 2.575, 20.693], [9.827, 1.131, 16.728], [6.024, 8.358, 17.751], [4.262, 2.531, 22.65], [0.764, 2.536, 22.651], [2.367, 1.068, 16.527], [5.981, 2.377, 18.55], [9.513, 3.829, 22.278], [2.515, 10.55, 20.892], [6.294, 3.98, 16.084], [6.01, 3.826, 22.277], [6.914, 2.845, 14.52], [0.764, 7.784, 22.651], [9.517, 9.078, 22.28], [2.384, 10.843, 18.277], [2.514, 2.578, 20.692], [10.287, 7.558, 13.261], [4.263, 1.164, 21.177], [4.261, 6.412, 21.171], [9.537, 7.413, 14.93], [6.017, 7.824, 20.688], [4.245, 6.606, 19.052], [7.759, 2.531, 22.649], [9.719, 8.002, 18.571], [4.455, 4.504, 15.599], [3.169, 2.956, 15.879], [7.764, 7.781, 22.644], [0.763, 6.417, 21.175], [6.142, 6.392, 18.349], [0.76, 4.978, 22.704], [7.663, 2.968, 17.358], [4.214, 1.204, 18.994], [8.369, 2.581, 12.261], [4.262, 4.972, 22.699], [0.727, 5.311, 17.142], [0.785, 6.5, 19.017], [9.52, 2.58, 20.694], [2.514, 9.076, 22.278], [0.818, 1.398, 19.04], [7.921, 0.39, 15.226], [8.626, 9.449, 17.623], [7.605, 1.187, 19.085], [7.762, 4.973, 22.7], [7.935, 6.728, 19.065], [9.516, 10.55, 20.891], [0.233, 5.598, 15.129], [4.01, 1.871, 14.255], [6.013, 5.298, 20.886], [2.523, 7.548, 18.487], [7.566, 7.783, 14.676], [4.265, 7.779, 22.644], [2.512, 7.827, 20.691], [9.524, 7.83, 20.692], [5.28, 10.114, 15.862], [7.762, 6.412, 21.173], [1.075, 9.105, 18.463], [2.51, 5.3, 20.889], [7.763, 1.162, 21.178], [4.266, 10.221, 22.702], [7.762, 10.222, 22.703], [0.766, 10.226, 22.708], [8.839, 1.921, 14.06], [3.098, 0.66, 13.17], [4.879, 7.601, 15.59], [9.914, 3.304, 14.797], [3.412, 6.201, 15.275], [3.007, 5.122, 10.091], [6.996, 9.743, 18.658], [0.211, 9.32, 13.216], [3.539, 9.098, 17.549], [1.994, 3.746, 14.477], [0.998, 3.539, 11.201], [6.722, 5.984, 16.272], [0.011, 6.294, 11.904], [3.151, 3.326, 12.81], [1.405, 10.343, 15.183], [1.699, 3.251, 19.048], [9.152, 6.451, 9.344], [6.476, 2.903, 12.353], [5.823, 6.069, 13.65]]}, "run_times": ["melt and quench of 2 cells with the learned potential PET-MAD, 64 runs (162 atoms): 2,382 to 5,534 s each on 4 vCPUs (AMD EPYC, Intel Xeon).", "r²SCAN relaxation, 125 runs (162 atoms): 84 to 815 s each on 16 vCPUs (AMD EPYC, Intel Xeon).", "HSE06 single point, 4 runs (162 atoms): 413 to 590 s each on 16 vCPUs (AMD EPYC)."]}